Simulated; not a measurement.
{"formula": "Sr2ZrVO6", "space_group": "P-1", "property": "band gap", "method": {"name": "HSE06, without phonons or spin–orbit coupling", "program": "dft", "known_error": "In our tests on seven magnetic oxides of Ti or V, HSE06's gap was 0.9 to 2.2 eV wider than the measured one."}, "notes": ["Whether the gap is direct is judged in the zone of the magnetic cell, which is twice as large as the crystal's primitive cell and folds its bands.", "HSE06 can hold up moments and open a false gap in a compound that is really a metal, as many with one d electron or a mixed valence are.", "The remaining notes are on the crystal's structure and ground state.", "The crystal's structure is within 0.1 Å of space group C2/m.", "r²SCAN+U can choose the wrong magnetic order, or give one to a crystal that really has none.", "A U can give moments to a compound with one d electron that really has none, as it does the metal SrVO₃, and VO₂, whose ions really pair.", "With a U, an order of the d orbitals can distort a crystal far more than it really does."], "structure": {"cell": {"a": 5.59, "b": 5.599, "c": 5.637, "alpha": 119.17, "beta": 119.09, "gamma": 91.09}, "sites": [["Sr", "2i", 0.2512, 0.7506, 0.5016], ["Zr", "1a", 0, 0, 0], ["V", "1e", 0.5, 0.5, 0], ["O", "2i", 0.2234, 0.3024, 0.9963], ["O", "2i", 0.2581, 0.2577, 0.5115], ["O", "2i", 0.2957, 0.7832, 0.9998]], "relaxed_in": "r²SCAN+U (U = 1 eV on V)", "starting_structure": "a calculated one from the Materials Project"}, "values": {"band_gap_eV": 2.37, "gap_type": "direct", "least_direct_gap_eV": 2.37, "sizes_of_the_largest_moments_within_atomic_spheres_μB": {"V": 0.78}}, "ground_state": {"method": "r²SCAN+U", "program": "dft", "energy_above_hull_meV_per_atom": 21, "band_gap_eV": 0.9, "magnetic_order": "antiferromagnetic"}, "notes_on_the_results": {"notes": ["The remaining notes are on the crystal's structure and ground state.", "The crystal's relaxation began in space group Fm-3m with 10 atoms in the primitive cell, and didn't keep that symmetry."]}, "run_times": {"this_property": ["HSE06 single point with band energies (20 atoms, 36 k-points, bands at 11 k-points, spin-polarised): 1.9 min on 16 vCPUs (AMD EPYC)."]}}